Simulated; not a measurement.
{"formula": "La3Fe7B2", "space_group": "R-3m", "property": "magnetic ground state among collinear orders", "method": {"name": "r²SCAN", "program": "dft", "known_error": "On metals of V to Ni other than oxides and halides in our tests, it told rightly whether a magnet has a net moment or is an antiferromagnet in 82 of 96, made strong magnets' net moments 14% too large on average, and gave moments to 13 of 22 that have no magnetic order. Its competing phases and elements may have used any of our builds. Put on one zero, their energies agreed within 0.13 meV per atom in nine of ten, but about one magnetic run in fifty ended in another state."}, "notes": ["The moments are spins alone, and a site's is that within a sphere whose radius is about 0.4 of its atom's shortest bond.", "A label such as La2 counts that element's sites, in the structure's order.", "r²SCAN puts the magnetic metals Cr, Fe and Co too low in energy beside many of their compounds, so one that has been made can seem unstable, most of all where that element is among its competing phases.", "Plain r²SCAN's moments in the antiferromagnetic metals that we tested were about right where the measured ones are large, but 1 to 2 μB too high where those are about 2 μB or less. Plain r²SCAN also gives moments, small or large, to many metals that have no magnetic order."], "caution": "Some of these results are doubtful; see the notes after them.", "structure": {"cell": {"a": 5.369, "c": 22.21}, "sites": [["La", "3a", 0, 0, 0], ["La", "6c", 0, 0, 0.144], ["Fe", "3b", 0, 0, 0.5], ["Fe", "18h", 0.1602, 0.8398, 0.3996], ["B", "6c", 0, 0, 0.3298]], "relaxed_in": "r²SCAN", "starting_structure": "a calculated one from the Alexandria database"}, "values": {"magnetic_order": "antiferromagnetic", "kind_of_order_is_decided_in_this_method": true, "net_moment_μB_per_formula_unit": 0.0, "site_moments_μB": {"La2": [0.42, -0.42], "Fe1": [2.72, -2.72], "Fe2": [2.46, -2.46]}, "list_of_orders": [{"order": "the ground state's order (spins opposed in none of the Fe2–Fe2 pairs at 2.54 Å, none of the Fe1–Fe2 pairs at 2.67 Å and all of the Fe2–Fe2 pairs at 2.94 Å)", "energy_meV_per_magnetic_atom": -18.2}, {"order": "parallel spins", "energy_meV_per_magnetic_atom": 0}, {"order": "spins opposed in none of the Fe2–Fe2 pairs at 2.54 Å, half of the Fe1–Fe2 pairs at 2.67 Å and all of the Fe2–Fe2 pairs at 2.94 Å", "energy_meV_per_magnetic_atom": 43}]}, "ground_state": {"method": "r²SCAN", "program": "dft", "energy_above_hull_meV_per_atom": 171}, "notes_on_the_results": {"notes": ["By their coarse meshes of k-points, the list's energies can be several meV off.", "Spins are parallel out to 2.79 Å, and opposed in all of the Fe2–Fe2 pairs at 2.95 Å and in all at 3.99 Å. The spins form (001) layers 2.2 to 2.9 Å apart, three up and three down.", "This is the lowest state found from 23 collinear starts. The list's distances and energies, per Fe, are from rougher runs with fewer k-points, on the structure relaxed from parallel spins. With the two compared states relaxed and with the full k-points, this state lies 22 meV per Fe below parallel spins. The list leaves out further states, from +72 up."]}}